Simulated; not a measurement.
{"formula": "SnNb2O6", "space_group": "R3m", "property": "refractive index and optical absorption", "method": {"name": "r²SCAN by independent particles, moved to HSE06's gap, without excitons, local fields, phonons or spin–orbit coupling", "program": "dft", "known_error": "In our tests on 54 crystals with direct gaps over 1.2 eV, it missed the refractive index measured below the gap by 3% on average, while Abbe numbers were about a quarter too high, and absorption near the edge was often only half the measured."}, "notes": ["The onsets share the error of HSE06's gap. In our tests on 25 oxides of early transition metals to which it gave 2 to 4 eV, HSE06 missed the measured gap, mostly an edge of absorption, by 0.4 eV on average, and was usually too wide.", "Coordinates of k are in the reciprocal axes of the conventional cell.", "The remaining notes are on the crystal's structure and ground state.", "The gap in r²SCAN is typically 20 to 30% too narrow, by our tests."], "caution": "The crystal's structure or ground state is in some doubt; see the notes after the results.", "values": {"refractive_index_at_long_wavelengths": 2.3, "electronic_permittivity": 5.28, "refractive_index_at_589_nm": 2.4, "refractive_index_at_589_nm_by_polarisation": {"across c": 2.37, "along c": 2.44}, "birefringence_at_long_wavelengths": 0.068, "birefringence_at_589_nm": 0.07, "abbe_number": 18, "onset_of_direct_absorption_at_1_per_μm_eV": 3.18, "onset_above_band_gap_eV": 0.03, "onset_of_direct_absorption_at_10_per_μm_eV": 4.35, "direct_absorption_at_589_nm_per_μm": 0, "efficiency_of_an_ideal_solar_cell_0.5_μm_thick_by_direct_absorption_percent": 1.8}, "structure": {"cell": {"a": 10.583, "c": 11.589}, "sites": [["Sn", "3a", 0, 0, 0], ["Sn", "3a", 0, 0, 0.2716], ["Sn", "3a", 0, 0, 0.6116], ["Nb", "18c", 0.0169, 0.3383, 0.1366], ["O", "9b", 0.0892, 0.9108, 0.1287], ["O", "9b", 0.1554, 0.8446, 0.789], ["O", "9b", 0.1799, 0.8201, 0.5136], ["O", "9b", 0.2339, 0.7661, 0.1764], ["O", "18c", 0.0499, 0.381, 0.9837]], "relaxed_in": "r²SCAN", "starting_structure": "a guess, made by putting other elements into another crystal's structure, and relaxing or resizing it with learned potentials"}, "ground_state": {"method": "r²SCAN", "program": "dft", "energy_above_hull_meV_per_atom": 30, "magnetic_order": "none"}, "notes_on_the_results": {"notes": ["Every transition is moved up by 0.72 eV, which makes the least direct gap 3.17 eV, as in HSE06. The band gap in HSE06 is 3.15 eV, and without phonons nothing is absorbed between the two.", "The transition across r²SCAN's least direct gap, at a point near k = (0.3, 0.39, 0.5), is weak: its Kane energy 2|p|²/m is 0.03 eV, as a mean over polarisations (0.05 across c and 0.00 along c). The first transition at that point whose mean Kane energy is 1 eV or more lies 2.15 eV higher.", "Some polarisation reaches 1 per μm at 3.17 eV, and at 3.79 eV all of them do, a spread of 0.62 eV. By axis, it is first reached at 3.17 eV across c and 3.79 eV along c. In between, the strongest absorption falls back to 0.20 per μm, at 3.68 eV.", "Up to 10 eV, the mean ε₂, smoothed, has peaks of 9.2 at 5.7 eV and 9.0 at 6.7 eV.", "Sunlight (AM1.5G) offers 1.2 mA/cm² above the band gap of 3.15 eV, of which a film 500 nm thick on a mirror, with no reflection at its front, absorbs 0.7. With only the radiative loss of a perfect absorber with that gap, a film's efficiency would be 1.8%.", "The remaining notes are on the crystal's structure and ground state.", "The crystal lies 30 meV per atom above another structure of this formula, a measured one (COD 9004194) in space group C2/c."]}, "run_times": {"this_property": ["HSE06 single point with band energies (27 atoms, 32 k-points, bands at 4 k-points): 98 s on 16 vCPUs (AMD EPYC).", "r²SCAN single point with independent-particle optics, 2 runs (27 atoms, 54 k-points): 85 s (1 k-point for the optics, 69 empty bands) and 26 min (111 empty bands) on 4 vCPUs (AMD EPYC).", "Together these used 2.3 vCPU-hours."]}}